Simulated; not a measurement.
{"formula": "SrZrO3", "space_group": "I4/mcm", "property": "relaxed structure and formation energy", "method": {"name": "r²SCAN", "program": "dft", "known_error": "On oxides and halides in our tests, it missed measured formation enthalpies by 0.07 eV per atom and volumes by 1% on average. Its competing phases and elements may have used one too. Put on one zero, their energies agreed within 0.13 meV per atom in nine of ten, but about one magnetic run in fifty ended in another state."}, "notes": ["A learned potential took the relaxation's first steps, and DFT finished it. No distortion of lower symmetry was looked for, except any that an order of spins or orbitals brings, so the crystal may be unstable against one.", "The hull is built from a list of measured and predicted phases of these elements, in the same method. Most of those were relaxed by a learned potential and then loosely by DFT, which in a few left the potential's cell as it was.", "In our tests the cohesive energies of 22 transition metals missed by 0.4 eV per atom on average, and a compound carries its elements' errors in proportion.", "A label such as O1 counts that element's sites, in the structure's order.", "The formation energy is relative to fcc Sr (ferromagnetic in r²SCAN, unlike the real metal; the moments lower that metal by about 8 meV per Sr atom), ω-Zr (lower in r²SCAN than its usual form) and O₂ molecules.", "A real form can lie above another if it is made at high pressure or temperature. DFT can also misrank two forms, as r²SCAN puts rutile above anatase, and hcp Co above bcc.", "The gap in r²SCAN is typically 20 to 30% too narrow, by our tests."], "values": {"formation_energy_eV_per_atom": -3.582, "energy_above_hull_meV_per_atom": 10, "cohesive_energy_eV_per_atom": 6.78, "band_gap_eV": 4.23, "gap_is_direct": false, "least_direct_gap_eV": 4.3, "density_g_per_cm3": 5.41, "volume_Å3_per_atom": 13.92, "magnetic_order": "none", "dimensions_of_bonding": 3, "is_polar": false, "nearest_neighbours_Å": {"Zr–O": 2.09, "Sr–O": 2.61}, "neighbours": {"Sr": "12 O (4 at 2.61, 4 at 2.89 and 4 at 3.27 Å) [distorted SrO₁₂ cuboctahedron]", "Zr": "6 O at 2.09 Å [ZrO₆ octahedron]", "O1": "2 Zr at 2.09 Å (180° apart) and 4 Sr at 2.89 Å", "O2": "2 Zr at 2.09 Å (154° apart) and 4 Sr (2 at 2.61 and 2 at 3.27 Å)"}, "shortest_distances_of_other_pairs_Å": {"Sr–Zr": 3.56}, "lowest_mixture_of_other_formulas": [{"formula": "Sr4Zr3O10", "space_group": "Pbca", "share_of_atoms": 0.773, "formation_energy_eV_per_atom": -3.515, "structure_is_from": "the Materials Project"}, {"formula": "Sr2Zr7O16", "space_group": "R-3", "share_of_atoms": 0.227, "formation_energy_eV_per_atom": -3.688, "structure_is_from": "the Materials Project"}], "energy_above_that_mixture_meV_per_atom": -28}, "measured": ["Measured: density 5.3 g/cm³ (tetragonal perovskite, 1173 K, theoretical density).", "Measured on SrZrO3 (Pnma): formation enthalpy -1778.2 kJ/mol (298 K).", "Measured on SrZrO3 (Pnma): formation enthalpy -1767.3 kJ/mol (298 K).", "Measured on SrZrO3 (Pnma): volume 13.79 Å³/atom (diffraction)."], "structure": {"cell": {"a": 5.771, "c": 8.358}, "sites": [["Sr", "4b", 0, 0.5, 0.25], ["Zr", "4c", 0, 0, 0], ["O", "4a", 0, 0, 0.25], ["O", "8h", 0.192, 0.692, 0]], "relaxed_in": "r²SCAN", "before_relaxation": {"source": "a calculated one from the Materials Project", "space_group": "I4/mcm", "cell": {"a": 5.77, "c": 8.369}, "sites": [["Sr", "4b", 0, 0.5, 0.25], ["Zr", "4c", 0, 0, 0], ["O", "4a", 0, 0, 0.25], ["O", "8h", 0.1918, 0.6918, 0]]}}, "notes_on_the_results": {"notes": ["Through its 12 O, Sr shares faces with 6 Sr and 8 Zr, and corners with 12 Sr. Through its 6 O, Zr shares faces with 8 Sr, and corners with 6 Zr (Zr–O–Zr 154 to 180°).", "The crystal lies 10 meV per atom above another structure of this formula, a measured one (COD 1528398) in space group Pnma. That structure has a formation energy of −3.592 eV per atom and 13.9 Å³ per atom, and is listed with 20 atoms in its primitive cell. On its own mesh of k-points, that structure's gap is 4.3 eV in r²SCAN.", "The relaxed crystal is itself among the listed phases, one from the Materials Project, and the Materials Project or the COD lists a sample in its space group.", "No moments survive from a start with parallel spins.", "The band gap is indirect, from the zone-boundary point k = (0.5, 0.5, 0) to Γ. The least direct gap lies at a point near k = (0.06, 0.06, 0). Here k is in the reciprocal axes of the conventional cell."]}, "run_times": {"relaxation_and_ground_state": ["r²SCAN single point, 2 runs (10 atoms): 7 s (75 k-points, spin-polarised) and 7 s (7×7×7 k-mesh) on 4 vCPUs (AMD EPYC).", "r²SCAN relaxation (10 atoms, 75 k-points, 5 steps): 8 s on 4 vCPUs (AMD EPYC).", "r²SCAN single point with band energies, 3 runs (10 atoms, 75 k-points): from 4 s (bands at 6 k-points) to 9 s (bands at 60 k-points) on 4 vCPUs (AMD EPYC), summing to 20 s.", "Together these used 2.8 vCPU-minutes."]}}